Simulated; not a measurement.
{"formula": "La2Rh6SnB", "space_group": "R-3m", "property": "electric field gradients and quadrupole couplings", "method": {"name": "r²SCAN", "program": "dft", "known_error": "In our tests on 74 crystals, 83 quadrupole couplings of various elements lay typically 10% from the measured ones, and within 25% four times in five, though small ones can be far off."}, "notes": ["The gradients are for atoms at rest. Vzz is the tensor's principal value of largest size. A coupling is the size of eQVzz/h, for the isotope's tabulated quadrupole moment Q (Stone, IAEA, INDC(NDS)-0833, 2021).", "Spin–orbit coupling is left out, which can move the gradients at and beside Sn. In our tests it moved some heavy elements' by next to nothing, and Bi's in Bi₂Se₃ by over half."], "caution": "Some of these results are doubtful; see the notes after them.", "values": {"sites": {"La": {"Vzz_1e21_V_per_m2": 3.14, "asymmetry": 0.0, "isotope": "139La", "quadrupole_coupling_size_MHz": 15.6, "highest_NQR_line_MHz": 3.35}, "Rh": {"Vzz_1e21_V_per_m2": -7.44, "asymmetry": 0.87}, "Sn": {"Vzz_1e21_V_per_m2": -17.9, "asymmetry": 0.0}, "B": {"Vzz_1e21_V_per_m2": -0.06, "asymmetry": 0.0, "Vzz_axis": "along c", "isotope": "11B", "quadrupole_coupling_size_MHz": 0.057, "highest_NQR_line_MHz": 0.029}}}, "structure": {"cell": {"a": 5.768, "c": 19.259}, "sites": [["La", "6c", 0, 0, 0.266], ["Rh", "18h", 0.1589, 0.8411, 0.1097], ["Sn", "3a", 0, 0, 0], ["B", "3b", 0, 0, 0.5]], "relaxed_in": "r²SCAN", "starting_structure": "a calculated one from the Alexandria database"}, "ground_state": {"method": "r²SCAN", "program": "dft", "energy_above_hull_meV_per_atom": 78, "magnetic_order": "none"}, "notes_on_the_results": {"notes": ["By Löwdin's projections, B's p orbital along the axis of Vzz holds 0.87 electrons, and the two across it 0.82 each on average. These counts move charge from anions to cations, so they compare only between sites with like neighbours, and to about 0.03 electron. In our tests an imbalance of under 0.2 electron followed the gradient poorly.", "At La, Rh and Sn, a coarser mesh of k-points may change the gradient by up to a quarter, or by 0.04 × 10²¹ V/m² where it is small.", "Where the asymmetry is near 1, Vzz's sign and axis say little."]}, "run_times": {"this_property": ["r²SCAN single point with electric field gradients, 2 runs (10 atoms): 8 s (11×11×11 k-mesh) and 11 s (2,560 k-points) on 16 vCPUs (AMD EPYC).", "r²SCAN single point (10 atoms, 675 k-points): 46 s on 4 vCPUs (Intel Xeon).", "Together these used 8.1 vCPU-minutes."]}}